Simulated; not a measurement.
{"material": "amorphous Sn₀.₈Hf₀.₂O₁.₂₂N₀.₅₂ on GaN", "family": "amorphous insulators on GaN and silicon carbide", "design": {"channel": "GaN", "host": "Sn", "guest": "Hf", "share": 0.2, "nitrogen": 0.3}, "what": "one periodic stack of amorphous Sn₀.₈Hf₀.₂O₁.₂₂N₀.₅₂ and GaN(0001), with two interfaces", "formula": "Ga120Hf9Sn36H18N146O60", "method": "Quenched from the melt with the learned potential PET-MAD, and partly relaxed in r²SCAN with the channel's inner planes held. The barriers use this stack's line-up, HSE06 edges for the channel, and dielectric-dependent PBE0 edges for the vibrating glass. The channel is two mirrored halves, whose backs are capped with hydrogen and face each other across a gap.", "check_against_measurements": {"summary": "Barriers for holes were compared with 18 photoemission values from three groups, mostly of simple oxides on GaN. A change of insulator within one group's values was 0.63 eV off, against 1.03 eV for predicting no change, but among the metal oxides alone it was hardly better than predicting no change. Barriers for electrons failed the same check (1.6 eV off, no better than no change), and oxynitrides, the interface's own dipole and the other properties are unchecked.", "properties": {"barrier for holes": {"bar": "missed, with an error in a change of 0.63 eV, where 0.5 was allowed and predicting no change gives 1.03", "least_change_taken_as_resolved": "0.65 eV"}}, "failed": {"barrier for electrons": "an error in a change of 1.63 eV, against a bar of 0.50 and 1.60 for predicting no change"}}, "caveats": ["By our own rule, a cell is partly crystallised if its cations' strongest Bragg peak is over half a perfect crystal's. Glassy ones have 0.15 to 0.4 of it, and some lie between.", "The hybrid's gaps of these glasses can miss those of real films by about 2 eV either way. Silica's is 9.9 eV against a measured 8.9 (Afanas'ev and Stesmans, 2000), and MgO's barriers on GaN are 2.3 eV for holes and 0.1 for electrons, against a measured 1.2 and 2.8 (Supardan and colleagues, 2019)."], "caution": "Some of these results are doubtful; see the notes after them.", "quench_ps": 13.8, "partly_crystallised": false, "strongest_bragg_peak_of_the_cations": 0.31, "barriers_ev": {"electrons": -0.308, "holes": -0.407}, "r2scan_gap_at_one_k_point_ev": 0.952, "largest_force_left_ev_angstrom": 0.082, "structure_from_learned_potential": {"lattice_angstrom": [[9.567, 5.524, 0.0], [-9.567, 5.524, 0.0], [0.0, 0.0, 47.233]], "sites_fractional": [["Ga", 0.0008, 0.498, 0.5936], ["Ga", 0.1689, 0.8348, 0.5965], ["Ga", 0.9982, 0.9986, 0.5946], ["Ga", 0.1625, 0.3303, 0.5934], ["Ga", 0.3336, 0.6739, 0.595], ["Ga", 0.3317, 0.165, 0.5946], ["Ga", 0.5011, 0.5024, 0.5871], ["Ga", 0.6667, 0.8332, 0.5947], ["Ga", 0.4993, 0.0021, 0.5964], ["Ga", 0.6678, 0.333, 0.5934], ["Ga", 0.8363, 0.6672, 0.5927], ["Ga", 0.8344, 0.1657, 0.5954], ["N", 0.1666, 0.6686, 0.5803], ["N", 0.3333, 0.0004, 0.5807], ["N", 0.1668, 0.1662, 0.5806], ["N", 0.3326, 0.5028, 0.5815], ["N", 0.5012, 0.8364, 0.5814], ["N", 0.4988, 0.333, 0.5807], ["N", 0.6687, 0.6661, 0.5791], ["N", 0.8323, 0.9984, 0.5803], ["N", 0.6658, 0.1652, 0.5809], ["N", 0.8329, 0.4988, 0.58], ["N", 0.0028, 0.8349, 0.5803], ["N", 0.9997, 0.3323, 0.5793], ["Ga", 0.1663, 0.6676, 0.5395], ["Ga", 0.3331, 0.999, 0.5397], ["Ga", 0.1664, 0.166, 0.5393], ["Ga", 0.3312, 0.5006, 0.5388], ["Ga", 0.5004, 0.8344, 0.5399], ["Ga", 0.4998, 0.3313, 0.5385], ["Ga", 0.6689, 0.6685, 0.538], ["Ga", 0.8336, 0.0004, 0.5395], ["Ga", 0.6665, 0.1653, 0.5397], ["Ga", 0.8337, 0.4999, 0.5389], ["Ga", 0.0017, 0.8343, 0.5394], ["Ga", 0.999, 0.3328, 0.5389], ["N", 0.0, 0.5, 0.5255], ["N", 0.1667, 0.8333, 0.5255], ["N", 0.0, 0.0, 0.5255], ["N", 0.1667, 0.3333, 0.5255], ["N", 0.3333, 0.6667, 0.5255], ["N", 0.3333, 0.1667, 0.5255], ["N", 0.5, 0.5, 0.5255], ["N", 0.6667, 0.8333, 0.5255], ["N", 0.5, 0.0, 0.5255], ["N", 0.6667, 0.3333, 0.5255], ["N", 0.8333, 0.6667, 0.5255], ["N", 0.8333, 0.1667, 0.5255], ["Ga", 0.0, 0.5, 0.4841], ["Ga", 0.1667, 0.8333, 0.4841], ["Ga", 0.0, 0.0, 0.4841], ["Ga", 0.1667, 0.3333, 0.4841], ["Ga", 0.3333, 0.6667, 0.4841], ["Ga", 0.3333, 0.1667, 0.4841], ["Ga", 0.5, 0.5, 0.4841], ["Ga", 0.6667, 0.8333, 0.4841], ["Ga", 0.5, 0.0, 0.4841], ["Ga", 0.6667, 0.3333, 0.4841], ["Ga", 0.8333, 0.6667, 0.4841], ["Ga", 0.8333, 0.1667, 0.4841], ["N", 0.1667, 0.6667, 0.4705], ["N", 0.3333, 1.0, 0.4705], ["N", 0.1667, 0.1667, 0.4705], ["N", 0.3333, 0.5, 0.4705], ["N", 0.5, 0.8333, 0.4705], ["N", 0.5, 0.3333, 0.4705], ["N", 0.6667, 0.6667, 0.4705], ["N", 0.8333, 1.0, 0.4705], ["N", 0.6667, 0.1667, 0.4705], ["N", 0.8333, 0.5, 0.4705], ["N", 0.0, 0.8333, 0.4705], ["N", 1.0, 0.3333, 0.4705], ["Ga", 0.1667, 0.6667, 0.4291], ["Ga", 0.3333, 1.0, 0.4291], ["Ga", 0.1667, 0.1667, 0.4291], ["Ga", 0.3333, 0.5, 0.4291], ["Ga", 0.5, 0.8333, 0.4291], ["Ga", 0.5, 0.3333, 0.4291], ["Ga", 0.6667, 0.6667, 0.4291], ["Ga", 0.8333, 1.0, 0.4291], ["Ga", 0.6667, 0.1667, 0.4291], ["Ga", 0.8333, 0.5, 0.4291], ["Ga", 0.0, 0.8333, 0.4291], ["Ga", 1.0, 0.3333, 0.4291], ["N", 0.0, 0.5, 0.4155], ["N", 0.1667, 0.8333, 0.4155], ["N", 0.0, 0.0, 0.4155], ["N", 0.1667, 0.3333, 0.4155], ["N", 0.3333, 0.6667, 0.4155], ["N", 0.3333, 0.1667, 0.4155], ["N", 0.5, 0.5, 0.4155], ["N", 0.6667, 0.8333, 0.4155], ["N", 0.5, 0.0, 0.4155], ["N", 0.6667, 0.3333, 0.4155], ["N", 0.8333, 0.6667, 0.4155], ["N", 0.8333, 0.1667, 0.4155], ["Ga", 0.0, 0.5, 0.3741], ["Ga", 0.1667, 0.8333, 0.3741], ["Ga", 0.0, 0.0, 0.3741], ["Ga", 0.1667, 0.3333, 0.3741], ["Ga", 0.3333, 0.6667, 0.3741], ["Ga", 0.3333, 0.1667, 0.3741], ["Ga", 0.5, 0.5, 0.3741], ["Ga", 0.6667, 0.8333, 0.3741], ["Ga", 0.5, 0.0, 0.3741], ["Ga", 0.6667, 0.3333, 0.3741], ["Ga", 0.8333, 0.6667, 0.3741], ["Ga", 0.8333, 0.1667, 0.3741], ["N", 0.1667, 0.6667, 0.3605], ["N", 0.3333, 1.0, 0.3605], ["N", 0.1667, 0.1667, 0.3605], ["N", 0.3333, 0.5, 0.3605], ["N", 0.5, 0.8333, 0.3605], ["N", 0.5, 0.3333, 0.3605], ["N", 0.6667, 0.6667, 0.3605], ["N", 0.8333, 1.0, 0.3605], ["N", 0.6667, 0.1667, 0.3605], ["N", 0.8333, 0.5, 0.3605], ["N", 0.0, 0.8333, 0.3605], ["N", 1.0, 0.3333, 0.3605], ["H", 0.3333, 1.0, 0.3389], ["H", 0.1667, 0.1667, 0.3389], ["H", 0.3333, 0.5, 0.3389], ["H", 0.5, 0.8333, 0.3389], ["H", 0.6667, 0.6667, 0.3389], ["H", 0.6667, 0.1667, 0.3389], ["H", 0.8333, 0.5, 0.3389], ["H", 0.0, 0.8333, 0.3389], ["H", 1.0, 0.3333, 0.3389], ["Ga", 0.0013, 0.5018, 0.0003], ["Ga", 0.166, 0.8351, 0.0015], ["Ga", 0.997, 0.9985, 0.9972], ["Ga", 0.1714, 0.3371, 0.9983], ["Ga", 0.3369, 0.6694, 0.0025], ["Ga", 0.3347, 0.1685, 0.0011], ["Ga", 0.5003, 0.5043, 0.0028], ["Ga", 0.6661, 0.8321, 0.9987], ["Ga", 0.4987, 0.9963, 0.9969], ["Ga", 0.6677, 0.3337, 0.0069], ["Ga", 0.8334, 0.6679, 0.9977], ["Ga", 0.8354, 0.1671, 0.9991], ["N", 0.1683, 0.6694, 0.0143], ["N", 0.3365, 0.0029, 0.0137], ["N", 0.1664, 0.1678, 0.0122], ["N", 0.3323, 0.4998, 0.0151], ["N", 0.5039, 0.8369, 0.0139], ["N", 0.5011, 0.3354, 0.0146], ["N", 0.6691, 0.669, 0.0138], ["N", 0.8319, 0.999, 0.0131], ["N", 0.6647, 0.1644, 0.0128], ["N", 0.8341, 0.5014, 0.0138], ["N", 0.9979, 0.8335, 0.0137], ["N", 0.003, 0.3339, 0.0129], ["Ga", 0.167, 0.6673, 0.0553], ["Ga", 0.3344, 0.0001, 0.0547], ["Ga", 0.1654, 0.1665, 0.0541], ["Ga", 0.3322, 0.4993, 0.0556], ["Ga", 0.5015, 0.8344, 0.0548], ["Ga", 0.4988, 0.3333, 0.0562], ["Ga", 0.6682, 0.6683, 0.0548], ["Ga", 0.8334, 0.9992, 0.0542], ["Ga", 0.6662, 0.1639, 0.055], ["Ga", 0.8353, 0.5026, 0.0555], ["Ga", 0.9993, 0.8338, 0.0545], ["Ga", 0.0008, 0.3331, 0.0543], ["N", 0.0, 0.5, 0.0685], ["N", 0.1667, 0.8333, 0.0685], ["N", 0.0, 0.0, 0.0685], ["N", 0.1667, 0.3333, 0.0685], ["N", 0.3333, 0.6667, 0.0685], ["N", 0.3333, 0.1667, 0.0685], ["N", 0.5, 0.5, 0.0685], ["N", 0.6667, 0.8333, 0.0685], ["N", 0.5, 0.0, 0.0685], ["N", 0.6667, 0.3333, 0.0685], ["N", 0.8333, 0.6667, 0.0685], ["N", 0.8333, 0.1667, 0.0685], ["Ga", 0.0, 0.5, 0.11], ["Ga", 0.1667, 0.8333, 0.11], ["Ga", 0.0, 0.0, 0.11], ["Ga", 0.1667, 0.3333, 0.11], ["Ga", 0.3333, 0.6667, 0.11], ["Ga", 0.3333, 0.1667, 0.11], ["Ga", 0.5, 0.5, 0.11], ["Ga", 0.6667, 0.8333, 0.11], ["Ga", 0.5, 0.0, 0.11], ["Ga", 0.6667, 0.3333, 0.11], ["Ga", 0.8333, 0.6667, 0.11], ["Ga", 0.8333, 0.1667, 0.11], ["N", 0.1667, 0.6667, 0.1235], ["N", 0.3333, 1.0, 0.1235], ["N", 0.1667, 0.1667, 0.1235], ["N", 0.3333, 0.5, 0.1235], ["N", 0.5, 0.8333, 0.1235], ["N", 0.5, 0.3333, 0.1235], ["N", 0.6667, 0.6667, 0.1235], ["N", 0.8333, 1.0, 0.1235], ["N", 0.6667, 0.1667, 0.1235], ["N", 0.8333, 0.5, 0.1235], ["N", 0.0, 0.8333, 0.1235], ["N", 1.0, 0.3333, 0.1235], ["Ga", 0.1667, 0.6667, 0.165], ["Ga", 0.3333, 1.0, 0.165], ["Ga", 0.1667, 0.1667, 0.165], ["Ga", 0.3333, 0.5, 0.165], ["Ga", 0.5, 0.8333, 0.165], ["Ga", 0.5, 0.3333, 0.165], ["Ga", 0.6667, 0.6667, 0.165], ["Ga", 0.8333, 1.0, 0.165], ["Ga", 0.6667, 0.1667, 0.165], ["Ga", 0.8333, 0.5, 0.165], ["Ga", 0.0, 0.8333, 0.165], ["Ga", 1.0, 0.3333, 0.165], ["N", 0.0, 0.5, 0.1785], ["N", 0.1667, 0.8333, 0.1785], ["N", 0.0, 0.0, 0.1785], ["N", 0.1667, 0.3333, 0.1785], ["N", 0.3333, 0.6667, 0.1785], ["N", 0.3333, 0.1667, 0.1785], ["N", 0.5, 0.5, 0.1785], ["N", 0.6667, 0.8333, 0.1785], ["N", 0.5, 0.0, 0.1785], ["N", 0.6667, 0.3333, 0.1785], ["N", 0.8333, 0.6667, 0.1785], ["N", 0.8333, 0.1667, 0.1785], ["Ga", 0.0, 0.5, 0.2199], ["Ga", 0.1667, 0.8333, 0.2199], ["Ga", 0.0, 0.0, 0.2199], ["Ga", 0.1667, 0.3333, 0.2199], ["Ga", 0.3333, 0.6667, 0.2199], ["Ga", 0.3333, 0.1667, 0.2199], ["Ga", 0.5, 0.5, 0.2199], ["Ga", 0.6667, 0.8333, 0.2199], ["Ga", 0.5, 0.0, 0.2199], ["Ga", 0.6667, 0.3333, 0.2199], ["Ga", 0.8333, 0.6667, 0.2199], ["Ga", 0.8333, 0.1667, 0.2199], ["N", 0.1667, 0.6667, 0.2335], ["N", 0.3333, 1.0, 0.2335], ["N", 0.1667, 0.1667, 0.2335], ["N", 0.3333, 0.5, 0.2335], ["N", 0.5, 0.8333, 0.2335], ["N", 0.5, 0.3333, 0.2335], ["N", 0.6667, 0.6667, 0.2335], ["N", 0.8333, 1.0, 0.2335], ["N", 0.6667, 0.1667, 0.2335], ["N", 0.8333, 0.5, 0.2335], ["N", 0.0, 0.8333, 0.2335], ["N", 1.0, 0.3333, 0.2335], ["H", 0.3333, 1.0, 0.2551], ["H", 0.1667, 0.1667, 0.2551], ["H", 0.3333, 0.5, 0.2551], ["H", 0.5, 0.8333, 0.2551], ["H", 0.6667, 0.6667, 0.2551], ["H", 0.6667, 0.1667, 0.2551], ["H", 0.8333, 0.5, 0.2551], ["H", 0.0, 0.8333, 0.2551], ["H", 1.0, 0.3333, 0.2551], ["N", 0.7274, 0.6922, 0.6872], ["O", 0.8126, 0.8557, 0.7449], ["O", 0.1541, 0.6445, 0.6794], ["O", 0.0117, 0.5164, 0.9623], ["Hf", 0.4686, 0.8083, 0.9323], ["O", 0.6027, 0.3182, 0.731], ["O", 0.1573, 0.907, 0.9103], ["O", 0.9705, 0.3301, 0.8614], ["N", 0.4244, 0.276, 0.8543], ["N", 0.2477, 0.9575, 0.854], ["O", 0.164, 0.866, 0.9631], ["Sn", 0.9017, 0.4174, 0.8916], ["Sn", 0.1696, 0.5271, 0.9427], ["O", 0.3469, 0.6629, 0.9639], ["Sn", 0.1841, 0.5007, 0.6543], ["N", 0.8562, 0.4963, 0.6833], ["Hf", 0.3356, 0.0164, 0.9406], ["Sn", 0.3312, 0.3429, 0.6997], ["N", 0.6649, 0.1849, 0.6834], ["Sn", 0.5887, 0.46, 0.8716], ["O", 0.3829, 0.9537, 0.7952], ["Sn", 0.6827, 0.4938, 0.7038], ["O", 0.9329, 0.4567, 0.8131], ["O", 0.7518, 0.2318, 0.9035], ["Sn", 0.9896, 0.8284, 0.939], ["O", 0.6619, 0.3282, 0.6327], ["O", 0.4906, 0.6557, 0.9121], ["O", 0.1596, 0.3297, 0.6327], ["N", 0.0361, 0.1948, 0.7547], ["O", 0.4362, 0.0885, 0.9028], ["O", 0.4794, 0.7969, 0.8288], ["O", 0.7057, 0.9916, 0.8584], ["O", 0.0536, 0.6847, 0.7314], ["O", 0.2077, 0.6732, 0.8436], ["N", 0.9856, 0.9954, 0.9574], ["N", 0.567, 0.4467, 0.9144], ["O", 0.0283, 0.9866, 0.7879], ["Sn", 0.0971, 0.2684, 0.8859], ["Sn", 0.2012, 0.7828, 0.8806], ["O", 0.8216, 0.1618, 0.9611], ["O", 0.6957, 0.8424, 0.7938], ["Sn", 0.2633, 0.7313, 0.7408], ["N", 0.3298, 0.3059, 0.7421], ["O", 0.0082, 0.6234, 0.8908], ["Hf", 0.1122, 0.397, 0.7625], ["N", 0.6202, 0.6737, 0.8595], ["O", 0.6795, 0.0741, 0.7776], ["O", 0.3393, 0.0245, 0.6793], ["N", 0.6005, 0.1402, 0.8379], ["Sn", 0.8379, 0.0257, 0.938], ["Sn", 0.2716, 0.115, 0.8797], ["O", 0.2101, 0.3727, 0.9588], ["O", 0.5006, 0.5028, 0.9642], ["O", 0.0152, 0.3466, 0.681], ["O", 0.2546, 0.7028, 0.9181], ["Sn", 0.5131, 0.371, 0.7663], ["Sn", 0.3958, 0.0928, 0.8235], ["Sn", 0.0057, 0.4929, 0.7101], ["Hf", 0.6038, 0.0732, 0.8842], ["Sn", 0.7154, 0.687, 0.8163], ["Hf", 0.1722, 0.0091, 0.6588], ["Sn", 0.3011, 0.3339, 0.8283], ["N", 0.1697, 0.8378, 0.6369], ["O", 0.1098, 0.9606, 0.7359], ["N", 0.2723, 0.4647, 0.8609], ["Hf", 0.9259, 0.5741, 0.773], ["N", 0.2247, 0.2173, 0.9097], ["N", 0.6895, 0.3626, 0.7825], ["O", 0.8437, 0.9962, 0.6814], ["O", 0.6594, 0.7838, 0.6312], ["Hf", 0.9391, 0.7985, 0.7226], ["O", 0.42, 0.7332, 0.7671], ["O", 0.3584, 0.8483, 0.7093], ["N", 0.9257, 0.3966, 0.7494], ["O", 0.8171, 0.7938, 0.9113], ["N", 0.1962, 0.4065, 0.8026], ["Hf", 0.8459, 0.0354, 0.7644], ["Sn", 0.5935, 0.718, 0.7546], ["Sn", 0.718, 0.2425, 0.7509], ["O", 0.8477, 0.6746, 0.6319], ["O", 0.9259, 0.0703, 0.8976], ["Sn", 0.104, 0.4656, 0.8327], ["O", 0.5033, 0.3492, 0.6811], ["Sn", 0.7727, 0.876, 0.8781], ["N", 0.8272, 0.6585, 0.9582], ["O", 0.6618, 0.952, 0.9122], ["N", 0.1485, 0.6461, 0.7788], ["O", 0.8762, 0.8569, 0.8442], ["Sn", 0.1783, 0.1253, 0.761], ["O", 0.1945, 0.5264, 0.7284], ["O", 0.0537, 0.3893, 0.9128], ["O", 0.65, 0.8177, 0.9584], ["O", 0.53, 0.8458, 0.67], ["O", 0.8729, 0.6823, 0.7974], ["N", 0.344, 0.5092, 0.679], ["Sn", 0.3179, 0.756, 0.8038], ["O", 0.767, 0.1063, 0.7305], ["Sn", 0.5061, 0.1826, 0.6587], ["N", 0.9996, 0.9979, 0.6349], ["Sn", 0.5323, 0.6757, 0.688], ["O", 0.4316, 0.8463, 0.8847], ["Sn", 0.6729, 0.0082, 0.6942], ["O", 0.583, 0.8194, 0.7199], ["N", 0.4676, 0.966, 0.9577], ["Sn", 0.6515, 0.9945, 0.8171], ["Sn", 0.432, 0.6692, 0.8677], ["O", 0.366, 0.1908, 0.9614], ["N", 0.344, 0.2163, 0.7959], ["O", 0.009, 0.8321, 0.6809], ["O", 0.8692, 0.0993, 0.8093], ["Hf", 0.3422, 0.8434, 0.6654], ["Sn", 0.8245, 0.827, 0.6541], ["O", 0.5382, 0.5505, 0.7252], ["Sn", 0.9989, 0.6602, 0.6541], ["N", 0.1358, 0.1689, 0.8517], ["Sn", 0.9954, 0.1638, 0.657], ["O", 0.7539, 0.4205, 0.8668], ["O", 0.5665, 0.5679, 0.783], ["Sn", 0.995, 0.0357, 0.8248], ["O", 0.3208, 0.6801, 0.634], ["N", 0.001, 0.4934, 0.6334], ["O", 0.4745, 0.0044, 0.635], ["O", 0.8077, 0.6, 0.7395], ["N", 0.8385, 0.1675, 0.6347], ["O", 0.6429, 0.4858, 0.8291], ["Sn", 0.6552, 0.6369, 0.9361], ["O", 0.1621, 0.1734, 0.6812], ["Sn", 0.7277, 0.3555, 0.8249], ["Sn", 0.8253, 0.3234, 0.6552], ["Sn", 0.3737, 0.3519, 0.9362], ["O", 0.3359, 0.1637, 0.6339]]}, "structure_after_r2scan": {"lattice_angstrom": [[9.567, 5.524, 0.0], [-9.567, 5.524, 0.0], [0.0, 0.0, 47.233]], "sites_fractional": [["Ga", 0.0019, 0.498, 0.5936], ["Ga", 0.1696, 0.8348, 0.5965], ["Ga", 0.9993, 0.9986, 0.5945], ["Ga", 0.1637, 0.3305, 0.5933], ["Ga", 0.3344, 0.6735, 0.5949], ["Ga", 0.3324, 0.1648, 0.5945], ["Ga", 0.5021, 0.5025, 0.5877], ["Ga", 0.668, 0.8332, 0.5944], ["Ga", 0.5, 0.002, 0.5962], ["Ga", 0.6686, 0.333, 0.5934], ["Ga", 0.8368, 0.6669, 0.5927], ["Ga", 0.8351, 0.1656, 0.5954], ["N", 0.1676, 0.6686, 0.5804], ["N", 0.3341, 0.0004, 0.5807], ["N", 0.1677, 0.1665, 0.5806], ["N", 0.3335, 0.5027, 0.5815], ["N", 0.502, 0.8362, 0.5815], ["N", 0.4997, 0.333, 0.5808], ["N", 0.6696, 0.6659, 0.5791], ["N", 0.8335, 0.9989, 0.5803], ["N", 0.6666, 0.1653, 0.5809], ["N", 0.8338, 0.4988, 0.5801], ["N", 0.0034, 0.8346, 0.5803], ["N", 0.0008, 0.3324, 0.5793], ["Ga", 0.1664, 0.6676, 0.5395], ["Ga", 0.3331, 0.999, 0.5397], ["Ga", 0.1664, 0.166, 0.5393], ["Ga", 0.3314, 0.5007, 0.5389], ["Ga", 0.5004, 0.8346, 0.5399], ["Ga", 0.4999, 0.3314, 0.5386], ["Ga", 0.6689, 0.6684, 0.5381], ["Ga", 0.8338, 0.0005, 0.5395], ["Ga", 0.6666, 0.1653, 0.5397], ["Ga", 0.8338, 0.4999, 0.539], ["Ga", 0.0017, 0.8344, 0.5394], ["Ga", 0.9992, 0.3329, 0.5389], ["N", 0.0, 0.5, 0.5255], ["N", 0.1667, 0.8333, 0.5255], ["N", 0.0, 0.0, 0.5255], ["N", 0.1667, 0.3333, 0.5255], ["N", 0.3333, 0.6667, 0.5255], ["N", 0.3333, 0.1667, 0.5255], ["N", 0.5, 0.5, 0.5255], ["N", 0.6667, 0.8333, 0.5255], ["N", 0.5, 0.0, 0.5255], ["N", 0.6667, 0.3333, 0.5255], ["N", 0.8333, 0.6667, 0.5255], ["N", 0.8333, 0.1667, 0.5255], ["Ga", 0.0, 0.5, 0.4841], ["Ga", 0.1667, 0.8333, 0.4841], ["Ga", 0.0, 0.0, 0.4841], ["Ga", 0.1667, 0.3333, 0.4841], ["Ga", 0.3333, 0.6667, 0.4841], ["Ga", 0.3333, 0.1667, 0.4841], ["Ga", 0.5, 0.5, 0.4841], ["Ga", 0.6667, 0.8333, 0.4841], ["Ga", 0.5, 0.0, 0.4841], ["Ga", 0.6667, 0.3333, 0.4841], ["Ga", 0.8333, 0.6667, 0.4841], ["Ga", 0.8333, 0.1667, 0.4841], ["N", 0.1667, 0.6667, 0.4705], ["N", 0.3333, 1.0, 0.4705], ["N", 0.1667, 0.1667, 0.4705], ["N", 0.3333, 0.5, 0.4705], ["N", 0.5, 0.8333, 0.4705], ["N", 0.5, 0.3333, 0.4705], ["N", 0.6667, 0.6667, 0.4705], ["N", 0.8333, 1.0, 0.4705], ["N", 0.6667, 0.1667, 0.4705], ["N", 0.8333, 0.5, 0.4705], ["N", 0.0, 0.8333, 0.4705], ["N", 1.0, 0.3333, 0.4705], ["Ga", 0.1667, 0.6667, 0.4291], ["Ga", 0.3333, 1.0, 0.4291], ["Ga", 0.1667, 0.1667, 0.4291], ["Ga", 0.3333, 0.5, 0.4291], ["Ga", 0.5, 0.8333, 0.4291], ["Ga", 0.5, 0.3333, 0.4291], ["Ga", 0.6667, 0.6667, 0.4291], ["Ga", 0.8333, 1.0, 0.4291], ["Ga", 0.6667, 0.1667, 0.4291], ["Ga", 0.8333, 0.5, 0.4291], ["Ga", 0.0, 0.8333, 0.4291], ["Ga", 1.0, 0.3333, 0.4291], ["N", 0.0, 0.5, 0.4155], ["N", 0.1667, 0.8333, 0.4155], ["N", 0.0, 0.0, 0.4155], ["N", 0.1667, 0.3333, 0.4155], ["N", 0.3333, 0.6667, 0.4155], ["N", 0.3333, 0.1667, 0.4155], ["N", 0.5, 0.5, 0.4155], ["N", 0.6667, 0.8333, 0.4155], ["N", 0.5, 0.0, 0.4155], ["N", 0.6667, 0.3333, 0.4155], ["N", 0.8333, 0.6667, 0.4155], ["N", 0.8333, 0.1667, 0.4155], ["Ga", 0.0, 0.5, 0.3741], ["Ga", 0.1667, 0.8333, 0.3741], ["Ga", 0.0, 0.0, 0.3741], ["Ga", 0.1667, 0.3333, 0.3741], ["Ga", 0.3333, 0.6667, 0.3741], ["Ga", 0.3333, 0.1667, 0.3741], ["Ga", 0.5, 0.5, 0.3741], ["Ga", 0.6667, 0.8333, 0.3741], ["Ga", 0.5, 0.0, 0.3741], ["Ga", 0.6667, 0.3333, 0.3741], ["Ga", 0.8333, 0.6667, 0.3741], ["Ga", 0.8333, 0.1667, 0.3741], ["N", 0.1667, 0.6667, 0.3605], ["N", 0.3333, 1.0, 0.3605], ["N", 0.1667, 0.1667, 0.3605], ["N", 0.3333, 0.5, 0.3605], ["N", 0.5, 0.8333, 0.3605], ["N", 0.5, 0.3333, 0.3605], ["N", 0.6667, 0.6667, 0.3605], ["N", 0.8333, 1.0, 0.3605], ["N", 0.6667, 0.1667, 0.3605], ["N", 0.8333, 0.5, 0.3605], ["N", 0.0, 0.8333, 0.3605], ["N", 1.0, 0.3333, 0.3605], ["H", 0.3333, 1.0, 0.3389], ["H", 0.1667, 0.1667, 0.3389], ["H", 0.3333, 0.5, 0.3389], ["H", 0.5, 0.8333, 0.3389], ["H", 0.6667, 0.6667, 0.3389], ["H", 0.6667, 0.1667, 0.3389], ["H", 0.8333, 0.5, 0.3389], ["H", 0.0, 0.8333, 0.3389], ["H", 1.0, 0.3333, 0.3389], ["Ga", 0.9995, 0.5009, 0.0005], ["Ga", 0.1639, 0.8338, 0.0015], ["Ga", 0.9952, 0.997, 0.9971], ["Ga", 0.1697, 0.3361, 0.9985], ["Ga", 0.3354, 0.6679, 0.0027], ["Ga", 0.3334, 0.1679, 0.0013], ["Ga", 0.4987, 0.503, 0.0028], ["Ga", 0.6644, 0.8311, 0.9987], ["Ga", 0.4964, 0.995, 0.9966], ["Ga", 0.6666, 0.3331, 0.0064], ["Ga", 0.8312, 0.6662, 0.9977], ["Ga", 0.834, 0.1661, 0.9987], ["N", 0.1672, 0.6687, 0.0143], ["N", 0.3347, 0.0018, 0.0135], ["N", 0.1648, 0.1667, 0.0121], ["N", 0.3311, 0.4987, 0.0152], ["N", 0.5024, 0.8359, 0.0137], ["N", 0.4998, 0.3343, 0.0145], ["N", 0.6674, 0.6681, 0.0137], ["N", 0.8306, 0.9982, 0.0129], ["N", 0.6636, 0.1636, 0.0125], ["N", 0.8328, 0.5008, 0.0139], ["N", 0.996, 0.8321, 0.0136], ["N", 0.0013, 0.3329, 0.0129], ["Ga", 0.1668, 0.6674, 0.0553], ["Ga", 0.3341, 1.0, 0.0547], ["Ga", 0.1651, 0.1663, 0.0541], ["Ga", 0.332, 0.4992, 0.0557], ["Ga", 0.5014, 0.8344, 0.0547], ["Ga", 0.4988, 0.3333, 0.0561], ["Ga", 0.668, 0.6683, 0.0548], ["Ga", 0.8331, 0.9992, 0.0541], ["Ga", 0.6661, 0.1638, 0.0548], ["Ga", 0.835, 0.5024, 0.0555], ["Ga", 0.999, 0.8337, 0.0544], ["Ga", 0.0006, 0.3329, 0.0543], ["N", 0.0, 0.5, 0.0685], ["N", 0.1667, 0.8333, 0.0685], ["N", 0.0, 0.0, 0.0685], ["N", 0.1667, 0.3333, 0.0685], ["N", 0.3333, 0.6667, 0.0685], ["N", 0.3333, 0.1667, 0.0685], ["N", 0.5, 0.5, 0.0685], ["N", 0.6667, 0.8333, 0.0685], ["N", 0.5, 0.0, 0.0685], ["N", 0.6667, 0.3333, 0.0685], ["N", 0.8333, 0.6667, 0.0685], ["N", 0.8333, 0.1667, 0.0685], ["Ga", 0.0, 0.5, 0.11], ["Ga", 0.1667, 0.8333, 0.11], ["Ga", 0.0, 0.0, 0.11], ["Ga", 0.1667, 0.3333, 0.11], ["Ga", 0.3333, 0.6667, 0.11], ["Ga", 0.3333, 0.1667, 0.11], ["Ga", 0.5, 0.5, 0.11], ["Ga", 0.6667, 0.8333, 0.11], ["Ga", 0.5, 0.0, 0.11], ["Ga", 0.6667, 0.3333, 0.11], ["Ga", 0.8333, 0.6667, 0.11], ["Ga", 0.8333, 0.1667, 0.11], ["N", 0.1667, 0.6667, 0.1235], ["N", 0.3333, 1.0, 0.1235], ["N", 0.1667, 0.1667, 0.1235], ["N", 0.3333, 0.5, 0.1235], ["N", 0.5, 0.8333, 0.1235], ["N", 0.5, 0.3333, 0.1235], ["N", 0.6667, 0.6667, 0.1235], ["N", 0.8333, 1.0, 0.1235], ["N", 0.6667, 0.1667, 0.1235], ["N", 0.8333, 0.5, 0.1235], ["N", 0.0, 0.8333, 0.1235], ["N", 1.0, 0.3333, 0.1235], ["Ga", 0.1667, 0.6667, 0.165], ["Ga", 0.3333, 1.0, 0.165], ["Ga", 0.1667, 0.1667, 0.165], ["Ga", 0.3333, 0.5, 0.165], ["Ga", 0.5, 0.8333, 0.165], ["Ga", 0.5, 0.3333, 0.165], ["Ga", 0.6667, 0.6667, 0.165], ["Ga", 0.8333, 1.0, 0.165], ["Ga", 0.6667, 0.1667, 0.165], ["Ga", 0.8333, 0.5, 0.165], ["Ga", 0.0, 0.8333, 0.165], ["Ga", 1.0, 0.3333, 0.165], ["N", 0.0, 0.5, 0.1785], ["N", 0.1667, 0.8333, 0.1785], ["N", 0.0, 0.0, 0.1785], ["N", 0.1667, 0.3333, 0.1785], ["N", 0.3333, 0.6667, 0.1785], ["N", 0.3333, 0.1667, 0.1785], ["N", 0.5, 0.5, 0.1785], ["N", 0.6667, 0.8333, 0.1785], ["N", 0.5, 0.0, 0.1785], ["N", 0.6667, 0.3333, 0.1785], ["N", 0.8333, 0.6667, 0.1785], ["N", 0.8333, 0.1667, 0.1785], ["Ga", 0.0, 0.5, 0.2199], ["Ga", 0.1667, 0.8333, 0.2199], ["Ga", 0.0, 0.0, 0.2199], ["Ga", 0.1667, 0.3333, 0.2199], ["Ga", 0.3333, 0.6667, 0.2199], ["Ga", 0.3333, 0.1667, 0.2199], ["Ga", 0.5, 0.5, 0.2199], ["Ga", 0.6667, 0.8333, 0.2199], ["Ga", 0.5, 0.0, 0.2199], ["Ga", 0.6667, 0.3333, 0.2199], ["Ga", 0.8333, 0.6667, 0.2199], ["Ga", 0.8333, 0.1667, 0.2199], ["N", 0.1667, 0.6667, 0.2335], ["N", 0.3333, 1.0, 0.2335], ["N", 0.1667, 0.1667, 0.2335], ["N", 0.3333, 0.5, 0.2335], ["N", 0.5, 0.8333, 0.2335], ["N", 0.5, 0.3333, 0.2335], ["N", 0.6667, 0.6667, 0.2335], ["N", 0.8333, 1.0, 0.2335], ["N", 0.6667, 0.1667, 0.2335], ["N", 0.8333, 0.5, 0.2335], ["N", 0.0, 0.8333, 0.2335], ["N", 1.0, 0.3333, 0.2335], ["H", 0.3333, 1.0, 0.2551], ["H", 0.1667, 0.1667, 0.2551], ["H", 0.3333, 0.5, 0.2551], ["H", 0.5, 0.8333, 0.2551], ["H", 0.6667, 0.6667, 0.2551], ["H", 0.6667, 0.1667, 0.2551], ["H", 0.8333, 0.5, 0.2551], ["H", 0.0, 0.8333, 0.2551], ["H", 1.0, 0.3333, 0.2551], ["N", 0.7264, 0.692, 0.687], ["O", 0.8115, 0.8568, 0.7451], ["O", 0.1554, 0.6443, 0.6795], ["O", 0.0064, 0.5138, 0.9625], ["Hf", 0.4626, 0.8032, 0.9327], ["O", 0.6041, 0.3198, 0.731], ["O", 0.1508, 0.9034, 0.9103], ["O", 0.9601, 0.3258, 0.862], ["N", 0.4144, 0.2703, 0.8551], ["N", 0.2395, 0.9527, 0.8541], ["O", 0.1596, 0.8621, 0.963], ["Sn", 0.895, 0.4157, 0.8923], ["Sn", 0.1638, 0.523, 0.943], ["O", 0.3426, 0.6591, 0.964], ["Sn", 0.1845, 0.5, 0.6547], ["N", 0.8571, 0.4974, 0.6834], ["Hf", 0.33, 0.0135, 0.9407], ["Sn", 0.3323, 0.3435, 0.7003], ["N", 0.6659, 0.1837, 0.6834], ["Sn", 0.5832, 0.4543, 0.8718], ["O", 0.4163, 0.948, 0.8021], ["Sn", 0.684, 0.4956, 0.7039], ["O", 0.931, 0.4537, 0.8125], ["O", 0.7404, 0.2316, 0.9033], ["Sn", 0.9843, 0.8225, 0.9389], ["O", 0.6633, 0.3266, 0.6328], ["O", 0.4844, 0.6491, 0.9129], ["O", 0.1602, 0.3299, 0.6327], ["N", 0.0356, 0.199, 0.7553], ["O", 0.4273, 0.0832, 0.9026], ["O", 0.4711, 0.7671, 0.8292], ["O", 0.6879, 0.9799, 0.8578], ["O", 0.054, 0.6867, 0.7311], ["O", 0.1962, 0.6691, 0.8439], ["N", 0.9791, 0.9879, 0.9573], ["N", 0.5614, 0.4406, 0.9145], ["O", 0.0146, 0.9903, 0.7882], ["Sn", 0.0894, 0.265, 0.8865], ["Sn", 0.197, 0.7794, 0.8807], ["O", 0.8237, 0.1607, 0.9606], ["O", 0.689, 0.8397, 0.7938], ["Sn", 0.2632, 0.7328, 0.7408], ["N", 0.3294, 0.3014, 0.7423], ["O", 0.0039, 0.6223, 0.8919], ["Hf", 0.1096, 0.3988, 0.7631], ["N", 0.6141, 0.6647, 0.8605], ["O", 0.6754, 0.0728, 0.7767], ["O", 0.3405, 0.0242, 0.6793], ["N", 0.5999, 0.145, 0.8394], ["Sn", 0.8318, 0.0181, 0.9381], ["Sn", 0.2597, 0.1084, 0.8802], ["O", 0.2055, 0.3701, 0.9589], ["O", 0.4968, 0.4991, 0.9642], ["O", 0.0151, 0.3471, 0.6813], ["O", 0.2496, 0.6982, 0.9185], ["Sn", 0.511, 0.3677, 0.7666], ["Sn", 0.3941, 0.0928, 0.8255], ["Sn", 0.0059, 0.4947, 0.7102], ["Hf", 0.596, 0.0691, 0.8846], ["Sn", 0.7038, 0.6807, 0.817], ["Hf", 0.1745, 0.0105, 0.6592], ["Sn", 0.2952, 0.3303, 0.8288], ["N", 0.1708, 0.8374, 0.6371], ["O", 0.1092, 0.9601, 0.7374], ["N", 0.2608, 0.4577, 0.8623], ["Hf", 0.9246, 0.5768, 0.7733], ["N", 0.2157, 0.2132, 0.9104], ["N", 0.6858, 0.3583, 0.7826], ["O", 0.8447, 0.9965, 0.6814], ["O", 0.6631, 0.786, 0.6309], ["Hf", 0.9404, 0.8011, 0.7228], ["O", 0.4159, 0.7268, 0.767], ["O", 0.3601, 0.8486, 0.7091], ["N", 0.9246, 0.4005, 0.7495], ["O", 0.8102, 0.7907, 0.9114], ["N", 0.2011, 0.4191, 0.8033], ["Hf", 0.8435, 0.0348, 0.7653], ["Sn", 0.5931, 0.7175, 0.7549], ["Sn", 0.7186, 0.2429, 0.7506], ["O", 0.8493, 0.6746, 0.6319], ["O", 0.9177, 0.0669, 0.8974], ["Sn", 0.0978, 0.4619, 0.8342], ["O", 0.5039, 0.3494, 0.681], ["Sn", 0.7614, 0.8711, 0.8782], ["N", 0.8219, 0.6529, 0.958], ["O", 0.6559, 0.947, 0.9118], ["N", 0.1482, 0.6578, 0.7789], ["O", 0.8655, 0.8536, 0.8445], ["Sn", 0.1749, 0.1265, 0.762], ["O", 0.1942, 0.5273, 0.729], ["O", 0.0463, 0.3863, 0.9131], ["O", 0.6463, 0.8156, 0.9584], ["O", 0.5323, 0.8457, 0.67], ["O", 0.8621, 0.6758, 0.7984], ["N", 0.3456, 0.5083, 0.6788], ["Sn", 0.3145, 0.7386, 0.8045], ["O", 0.7725, 0.1091, 0.7305], ["Sn", 0.5077, 0.1828, 0.659], ["N", 0.0017, 0.9986, 0.6349], ["Sn", 0.5321, 0.6763, 0.6887], ["O", 0.4231, 0.84, 0.8846], ["Sn", 0.6744, 0.0081, 0.6947], ["O", 0.5818, 0.8201, 0.7205], ["N", 0.4636, 0.9641, 0.9572], ["Sn", 0.6312, 0.989, 0.8163], ["Sn", 0.4256, 0.6599, 0.8686], ["O", 0.3614, 0.1872, 0.9614], ["N", 0.3386, 0.2078, 0.7962], ["O", 0.0097, 0.8345, 0.6814], ["O", 0.8556, 0.0985, 0.8101], ["Hf", 0.3449, 0.843, 0.6651], ["Sn", 0.8261, 0.8271, 0.6542], ["O", 0.5369, 0.5512, 0.7254], ["Sn", 0.0, 0.6599, 0.6542], ["N", 0.1267, 0.1665, 0.8518], ["Sn", 0.9959, 0.1631, 0.6568], ["O", 0.7573, 0.431, 0.8665], ["O", 0.5602, 0.564, 0.7831], ["Sn", 0.98, 0.0342, 0.8256], ["O", 0.3211, 0.6791, 0.634], ["N", 0.0024, 0.4934, 0.6335], ["O", 0.4756, 0.0042, 0.635], ["O", 0.8077, 0.6031, 0.7399], ["N", 0.8411, 0.1688, 0.6346], ["O", 0.6285, 0.4756, 0.8287], ["Sn", 0.6501, 0.631, 0.9359], ["O", 0.1633, 0.1743, 0.6816], ["Sn", 0.726, 0.356, 0.825], ["Sn", 0.8266, 0.3227, 0.6555], ["Sn", 0.3685, 0.3483, 0.9363], ["O", 0.3359, 0.1619, 0.6337]]}, "definitions": "The barrier for holes is the channel's valence edge less the insulator's, and that for electrons is the insulator's conduction edge less the channel's. By our own rule, the glass's valence edge passes over one filled level for every 20 anions, which in oxides usually puts it 0.2 to 0.7 eV under the highest, and with nitrogen can put it further. Its conduction edge passes over up to as many empty levels that are spread over fewer than ten atoms.", "notes_on_the_results": {"known_limit": "Against 12 measured cases on GaN and SiC, ten of this method's conduction edges were within about 0.8 eV, as often high as low. MgO's was about 3 eV too low, and that of an oxide of Al and Ti 1.5 eV too high. So a change in the barrier for electrons between insulators was no better than predicting none. "}, "run_times": ["r²SCAN and HSE06 on the channel's crystal (4 atoms): 11 s on 16 vCPUs (Intel Xeon).", "melt, quench and vibrations of the glass with PET-MAD, 6 runs (110 atoms): 2,010 to 2,147 s each on 4 vCPUs (AMD EPYC).", "r²SCAN relaxation of the glass in the DFT code, 6 runs (110 atoms): 217 to 1,774 s each on 16 vCPUs (AMD EPYC, Intel Xeon).", "levels of the glass in the DFT code, once with HSE06 and twice with dielectric-dependent PBE0, 6 runs (110 atoms): 431 to 950 s each on 16 vCPUs (AMD EPYC, Intel Xeon).", "melt and quench of the insulator on the channel with PET-MAD, 10 runs (299 atoms): 1,138 to 5,496 s each on 16 vCPUs (AMD EPYC, Intel Xeon).", "r²SCAN relaxation of the stack in the DFT code, 10 runs (389 atoms): 470 to 986 s each on 16 vCPUs (AMD EPYC, Intel Xeon)."]}